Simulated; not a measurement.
{"formula": "C7H13Cl3HgN2", "space_group": "Cc", "property": "band gap under pressure", "method": {"name": "r²SCAN+rVV10, from cells of slightly less and more volume with the shape and atoms relaxed, at 0 K", "program": "dft", "known_error": "In our tests of r²SCAN on nine mostly stiff crystals without moments, the gap's dE/d ln V was on average 1.0 eV from the measured one and its dE/dP 7 meV per GPa, though a soft crystal's error per GPa can be many times that."}, "notes": ["Its molecules, chains or layers are only weakly bound to one another, so the modulus, and any slope per GPa, is rough.", "The slopes leave out spin–orbit coupling, which can change them.", "The remaining notes are on the crystal's structure and ground state.", "The gap in r²SCAN+rVV10 is typically 20 to 30% too narrow, by our tests."], "caution": "Some of these results are doubtful; see the notes after them.", "structure": {"cell": {"a": 16.46, "b": 10.576, "c": 7.331, "beta": 108.63}, "sites": [["N", "4a", 0, 0.1348, 0], ["N", "4a", 0.1068, 0.2012, 0.9151], ["H", "4a", 0.0216, 0.3341, 0.9807], ["H", "4a", 0.0193, 0.0643, 0.4797], ["H", "4a", 0.0953, 0.2695, 0.5598], ["H", "4a", 0.1587, 0.0204, 0.8754], ["H", "4a", 0.1429, 0.3828, 0.8777], ["H", "4a", 0.1885, 0.174, 0.6381], ["H", "4a", 0.1858, 0.4632, 0.6055], ["H", "4a", 0.2108, 0.3576, 0.4442], ["H", "4a", 0.2293, 0.2746, 0.9609], ["H", "4a", 0.2797, 0.3698, 0.6853], ["H", "4a", 0.3663, 0.3651, 0.4052], ["H", "4a", 0.4157, 0.2786, 0.6205], ["H", "4a", 0.4161, 0.4473, 0.6253], ["Hg", "4a", 0.3849, 0.0729, -0.0088], ["C", "4a", 0.0402, 0.2376, 0.9682], ["C", "4a", 0.0414, 0.0295, 0.9631], ["C", "4a", 0.109, 0.0712, 0.9109], ["C", "4a", 0.1621, 0.2671, 0.6531], ["C", "4a", 0.1646, 0.2874, 0.8604], ["C", "4a", 0.2129, 0.3704, 0.5933], ["C", "4a", 0.419, 0.3641, 0.5407], ["Cl", "4a", 0.2878, 0.0886, 0.3131], ["Cl", "4a", 0.4026, 0.2972, 0.0384], ["Cl", "4a", 0.497, 0.0449, 0.7758]], "relaxed_in": "r²SCAN+rVV10", "starting_structure": "a measured one from the Crystallography Open Database"}, "values": {"gap_slope_with_pressure_meV_per_GPa": -87.8, "gap_slope_with_log_volume_eV": 0.94, "least_direct_gap_slope_with_log_volume_eV": 1.12, "hydrostatic_bulk_modulus_GPa": 10.7}, "ground_state": {"method": "r²SCAN+rVV10", "program": "dft", "energy_above_hull_meV_per_atom": 170, "band_gap_eV": 3.6, "band_gap_with_spin_orbit_eV": 3.59, "magnetic_order": "none"}, "notes_on_the_results": {"notes": ["With 2% less and more volume (steps of 0.02 in ln V), and the shape and atoms relaxed, the pressure changes by +0.23 and −0.20 GPa, which is a bulk modulus of 10.7 GPa. Each 1% of volume changes a by 0.24%, b by 0.27% and c by 0.42%, and the angles too.", "The r²SCAN+rVV10 gap changes by −20 meV when squeezed and by +17 meV when stretched, so dE/d ln V is 0.94 eV and dE/dP is −87.8 meV per GPa.", "The least direct gap changes by −24 meV when squeezed and by +21 meV when stretched, so its dE/d ln V is 1.12 eV and its dE/dP is −105.1 meV per GPa.", "A slope of under 1 eV in the volume is within the method's error, so even its sign is unsure.", "The remaining notes are on the crystal's structure and ground state.", "Its volume ends 7% smaller than in the measured structure from which it began. The calculation leaves out thermal and zero-point expansion."]}, "run_times": {"this_property": ["r²SCAN+rVV10 relaxation in a fixed cell, 9 runs (52 atoms, 60 k-points): from 24 s (1 step) to 1.8 min (9 steps) on 16 vCPUs, summing to 9.4 min.", "r²SCAN+rVV10 single point with band energies, 3 runs (52 atoms, 24 k-points): from 17 s (bands at 25 k-points) to 27 s (bands at 26 k-points) on 16 vCPUs, summing to 67 s.", "Together these used 2.8 vCPU-hours."]}}